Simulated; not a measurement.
{"formula": "Sn2Se3", "space_group": "P-3m1", "property": "phonon-limited electrical resistivity", "method": {"name": "Harmonic phonons and their coupling to the electrons by linear response in PBEsol, with spin–orbit coupling, and then the Boltzmann equation, whose result our own script scales to the converged plasma energy", "program": "dft", "known_error": "In our tests on 16 heavy metals it gave 0.6 to 1.3 times the measured resistivities, and typically 0.85 times."}, "notes": ["The mesh of phonons stands for a supercell 17 Å wide. The electrons' smearing of 0.4 eV, with which the phonons were calculated, can hide a weak charge-density wave. For the sums over the Fermi surface, the phonons and their coupling were interpolated onto a much denser mesh.", "The resistivity that is given without an axis is the inverse of the conductivity's mean over directions, the mean free path is a mean too, and the plasma energy a root mean square.", "In our tests on 19 superconductors, which were without spin–orbit coupling, λ in PBEsol missed the value inferred from experiment by a factor of 1.4 on average.", "It's in PBEsol since we don't run r²SCAN's linear response with spin–orbit coupling."], "caution": "Some of these results are doubtful; see the notes after them.", "values": {"resistivity_300K_microohm_cm": 72, "resistivity_by_axis_300K_microohm_cm": {"a": 71, "c": 75}, "resistivity_rise_300K_percent_per_K": 0.34, "resistivity_77K_microohm_cm": 15, "resistivity_of_8nm_wire_along_best_of_three_axes_300K_microohm_cm": 98, "current_weighted_mean_free_path_300K_nm": 4.0, "drude_lifetime_300K_fs": 6.0, "electronic_thermal_conductivity_by_wiedemann_franz_300K_W_per_m_K": 10, "plasma_energy_eV": 3.4, "plasma_energy_by_axis_eV": {"a": 3.4, "c": 3.4}, "root_mean_square_fermi_speed_1e6_m_per_s": 0.56, "states_of_both_spins_at_fermi_level_per_eV_per_atom": 0.35, "electron_phonon_coupling_lambda": 0.72, "transport_electron_phonon_coupling": 0.72, "phonon_energy_below_which_half_of_the_transport_coupling_lies_meV": 8.7, "phonon_energy_below_which_half_of_the_resistivity_at_77K_lies_meV": 8.0}, "structure": {"cell": {"a": 3.993, "c": 9.462}, "sites": [["Sn", "2d", "1/3", "2/3", 0.1905], ["Se", "1a", 0, 0, 0], ["Se", "2d", "1/3", "2/3", 0.653]], "relaxed_in": "r²SCAN+rVV10", "starting_structure": "a calculated one from the Alexandria database"}, "ground_state": {"method": "r²SCAN+rVV10", "program": "dft", "energy_above_hull_meV_per_atom": 24, "magnetic_order": "none"}, "notes_on_the_results": {"notes": ["A separate calculation in r²SCAN, without spin–orbit coupling, gave 120 μΩ cm at 300 K, so either value may be well off.", "The values aren't for the structure given, but for the one to which it relaxes again in PBEsol without dispersion forces or spin–orbit coupling, where its volume is 2.4% smaller.", "In μΩ cm, the resistivity is 1207 times the transport coupling, λ_tr, over the square of the plasma energy in eV, times 0.99 for how fully 300 K excites the phonons, and times 0.95 for the rest: the current favours the states that scatter least, and the bands change within kT of the Fermi level. The rise with temperature and the value at 77 K are by Ziman's formula, which at 77 K lay 10 to 80% above the full Boltzmann equation in our tests.", "The wire is a square one along a, the best of three directions at right angles, whose walls scatter every electron diffusely. Wires in other directions may differ: in our two tests on cubic metals, they gave up to 7% more in NiAl, and about twice as much in ReO₃.", "The mean free path isn't scaled to the converged plasma energy, and its convergence with the mesh for the Fermi surface wasn't checked. With an eighth of the points on the mesh for the Fermi surface, the resistivity comes out within 1%, and the wire's differs by 1%. The full mesh's density of states is within 3% of the converged one. There were 2 runs, in which the phonons' mesh, the k-points and the Fermi surface's mesh stood for supercells of the following widths. At 12, 35 and 116 Å, the softest phonons depended much on their interpolation, and λ was 0.72. The run at 17, 33 and 133 Å gave this result. At q = (0, 0, 0.5) and q = (0.5, 0, 0.5) in the reciprocal axes of the cell that is given, where a distortion would double the primitive cell, the phonons are merely interpolated, so an instability there could be missed.", "The remaining notes are on the crystal's structure and ground state.", "Another structure of this formula, one built by analogy with a form of Sn₂S₃, in space group Pnma, lies 19 meV per atom below the crystal."]}, "run_times": {"this_property": ["PBEsol single point (5 atoms, 72 k-points): 4 s on 4 vCPUs (AMD EPYC).", "PBEsol relaxation, 2 runs (5 atoms, 6 steps): 12 s (400 k-points) and 20 s (882 k-points) on 4 vCPUs (AMD EPYC).", "PBEsol+SOC DFPT electron–phonon coupling with its ground state, Boltzmann resistivity and Eliashberg equations, 2 runs (5 atoms): 41 min (288 k-points, 36-point q-mesh, 18,432-point fine k- and q-mesh) and 47 min (243 k-points, 9-point q-mesh, 9,000-point fine k- and q-mesh) on 60 vCPUs (Intel Xeon).", "Together these used 88 vCPU-hours."]}}